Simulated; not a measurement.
{"formula": "Zn2GeSiN4", "space_group": "I-4", "property": "point defect", "of": {"defect": "Ge on Si's site"}, "method": {"name": "r²SCAN supercell at one k-point, searched from several starting structures in PBEsol, relaxed in VASP, given its energies by single points in our DFT code, corrected for its size, and set against HSE06's band edges", "program": "VASP 6.6.1 for the supercells' structures, with our DFT code for their energies, our DFT code for the band edges and the permittivity, and pydefect 0.10.1 for the correction", "known_error": "This sort of defect wasn't checked systematically, but donors' levels deeper than 0.1 eV were 0.4 eV from measured ones on average, and anion vacancies' 0.6 eV; formation energies were 0.5 eV off for Schottky and Frenkel pairs, nearly all in halides, and a like calculation of neutral oxygen vacancies was 0.8 eV off. All those tests but the oxygen vacancies' had VASP's energies for the supercells, and not our DFT code's. The cells weren't relaxed again in our DFT code, which would usually change the energies only slightly."}, "notes": ["Charges from +2 to −2 were calculated, in a supercell of 80 atoms whose images lie 9.6 Å apart. There, at one mean-value k-point, away from Γ, VASP relaxed 15 defect structures with PBEsol, and then, with r²SCAN, the best at each charge that the defect held. A relaxation stops, often at its first step in the second functional, once it is predicted to gain under 4 meV more in the first or 8 meV in the second, and that gain is counted. One that runs out of steps may have up to 50 meV left. The size correction (after Kumagai and Oba) uses a static permittivity of 9.5 to 9.8 by axis.", "An electron that might trap itself beside it wasn't sought. Only the nearest neighbours are listed, so longer bonds may be left out. HSE06 often makes so wide a gap too narrow, by a few tenths of an eV or, in the widest, by over 2 eV, so levels may lie further from one edge or both than is given, and one just inside the true gap may be missed. The edges' error also passes into the formation energies of charged states, and of those with a shallow or localised carrier.", "The remaining notes are on the crystal's structure and ground state.", "The gap in r²SCAN is typically 20 to 30% too narrow, by our tests."], "caution": "Some of these results are doubtful; see the notes after them.", "values": {"host_band_gap_eV": 4.0, "stable_charges": null, "transition_levels": null, "formation_energy_with_fermi_level_at_valence_band_top_eV": {"+2": null, "0": 0.07}, "formation_energy_with_fermi_level_in_mid_gap_eV": 0.07, "growth_for_these_energies": {"chemical_potentials_from_elements_at_0_K_eV": {"Ge": 0.0, "Si": -2.52}, "in_equilibrium_with": ["the phases into which the crystal would decompose, in its place", "elemental Ge", "elemental Zn", "solid ZnGeN₂ from the Materials Project", "solid ZnSiN₂ from the Materials Project"]}}, "structure": {"cell": {"a": 4.496, "c": 8.515}, "sites": [["Zn", "2a", 0, 0, 0], ["Zn", "2c", 0, 0.5, 0.25], ["Ge", "2b", 0, 0, 0.5], ["Si", "2d", 0, 0.5, 0.75], ["N", "8g", 0.2059, 0.2607, 0.6299]], "relaxed_in": "r²SCAN", "starting_structure": "a calculated one from the Open Quantum Materials Database"}, "ground_state": {"method": "r²SCAN", "program": "our DFT code", "energy_above_hull_meV_per_atom": 9, "magnetic_order": "none"}, "notes_on_the_results": {"notes": ["Aligned by the mean electrostatic potential, HSE06's valence-band top lies 0.70 eV below r²SCAN's, and its conduction-band bottom 0.25 eV above r²SCAN's, whose gap is 3.05 eV with the supercell's settings. Unless it is said below, a deep level stays put while those edges move, so its depth changes by that edge's shift.", "The formation energies and levels are from single points in our DFT code with r²SCAN, at the same k-point, on the structures that VASP relaxed: the perfect cell's and the defect's at charges of +2 and 0. The elements' energies are our DFT code's too, as the chemical potentials are. The structures, the spins and the orbitals that decide which states count are VASP's. So are r²SCAN's own gap and band edges above.", "It isn't known whether the defect can turn positive.", "At a charge of 0, it has 4 N at 1.86 Å, where Si had 4 N at 1.75 Å.", "At a charge of +2 it or the atoms near it can rearrange, but the best such structure that was found didn't come out stable: it has 4 N at 1.80 to 1.87 Å, where Si had 4 N at 1.75 Å, and lies 0.3 Å off the site, and 2 N atoms have moved 0.7 Å off their sites, and two N have formed a bond of 1.61 Å.", "By these energies the crystal can't form from N₂ at 1000 K and 1 bar (−1.03 eV for N), so, of the growths that its competing phases allow, the one that needs the least of that gas is taken, whether or not it is the best. These energies put the crystal 9 meV per atom above its competing phases of other formulas, which is within the functional's error, so it is taken as level with them, which narrows the chemical potentials' range or fixes them.", "Another form of this crystal is 4 meV per atom lower, so this one may be unstable to a distortion that this supercell can't hold.", "With two or more holes, this defect may have a lower structure than the search found, since the atoms around it can then bond or move in more ways than were tried. So the values that this is likeliest to change aren't given, and the others are for the structures that were found."]}, "run_times": {"this_property": ["Our DFT code, r²SCAN single point, 4 runs: from 5 s (8 atoms, 5×5×5 k-mesh) to 38 s (80 atoms, 1 k-point) on 4 vCPUs, summing to 1.7 min.", "Our DFT code, HSE06 single point with band energies (8 atoms, 75 k-points, bands at 3 k-points): 25 s on 16 vCPUs (AMD EPYC).", "Our DFT code, r²SCAN single point with band energies (8 atoms, 245 k-points, bands at 4 k-points): 7 s on 4 vCPUs (AMD EPYC).", "Our DFT code, r²SCAN DFPT Γ-point phonons, permittivity and Born charges with their ground state (8 atoms, 5×5×5 k-mesh, further k-points of its own for the field's response): 21 s on 16 vCPUs (Intel Xeon).", "pydefect, finite-size charge corrections, 14 runs: 2 to 3 s each on 4 vCPUs (AMD EPYC), summing to 35 s.", "Its runs, timed or not, include those on the perfect crystal, and any on an element, but not those behind its hull of competing phases."]}}